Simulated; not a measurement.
{"formula": "Li2MgPuSe4", "space_group": "P2/m", "property": "refractive index and optical absorption", "method": {"name": "r²SCAN by independent particles, moved to HSE06's gap, without excitons, local fields, phonons or spin–orbit coupling", "program": "dft", "known_error": "We have no test on magnets, and in our tests on 54 other crystals with direct gaps over 1.2 eV, it missed the refractive index measured below the gap by 3% on average."}, "notes": ["In a magnet one shift for all transitions is crude, and those within an ion's own shell, which colour many such crystals, are missing. With Pu, spin–orbit coupling could lower the edge by anything from almost nothing to about 1.2 eV, and no value from this spectrum is corrected for that. If p, d or f levels of Pu form a band edge, spin–orbit coupling mixes them, which can brighten a weak or forbidden transition, though not one that parity forbids. r²SCAN misplaces the f levels of Pu, so the transitions from or to them are unreliable.", "Spin–orbit coupling, which is left out, splits a partly filled f shell, and may change the gap and this spectrum markedly.", "The onsets share the error of HSE06's gap. We have no test on such magnets, and in our tests on four magnetic dioxides of actinides HSE06 missed the measured gap by 0.3 eV on average.", "The remaining notes are on the crystal's structure and ground state.", "A partly filled 5f shell has several states in r²SCAN, and a calculation can end in one that is up to 0.1 eV per atom above the lowest, with another gap and another ranking of the magnetic orders.", "r²SCAN puts the filled 5f levels of plutonium too high and the empty ones too low, so the real gap may be much wider than r²SCAN's.", "r²SCAN can choose the wrong magnetic order, or give one to a crystal that really has none."], "caution": "The crystal's structure or ground state is in some doubt; see the notes after the results.", "values": {"refractive_index_at_long_wavelengths": 2.73, "electronic_permittivity": 7.48, "refractive_index_at_589_nm": 2.82, "refractive_index_at_589_nm_by_polarisation": {"at 47° from c": 2.64, "at 28° from a": 2.88, "along b": 2.97}, "birefringence_at_long_wavelengths": 0.352, "birefringence_at_589_nm": 0.329, "abbe_number": null, "onset_of_direct_absorption_at_1_per_μm_eV": 1.42, "onset_above_band_gap_eV": 0.25, "onset_of_direct_absorption_at_10_per_μm_eV": 1.76, "direct_absorption_at_589_nm_per_μm": 14, "efficiency_of_an_ideal_solar_cell_0.5_μm_thick_by_direct_absorption_percent": 26.0}, "structure": {"cell": {"a": 6.788, "b": 4.038, "c": 6.818, "beta": 109.07}, "sites": [["Li", "1a", 0, 0, 0], ["Li", "1e", 0.5, 0.5, 0], ["Mg", "1f", 0, 0.5, 0.5], ["Pu", "1g", 0.5, 0, 0.5], ["Se", "2m", 0.2419, 0, 0.7426], ["Se", "2n", 0.2472, 0.5, 0.2488]], "relaxed_in": "r²SCAN", "starting_structure": "a calculated one from the Alexandria database"}, "ground_state": {"method": "r²SCAN", "program": "dft", "energy_above_hull_meV_per_atom": 24, "magnetic_order": "antiferromagnetic"}, "notes_on_the_results": {"notes": ["Every transition is moved up by 0.57 eV, which makes the least direct gap 1.35 eV, as in HSE06. The band gap in HSE06 is 1.17 eV, and without phonons nothing is absorbed between the two.", "The transition across r²SCAN's least direct gap is forbidden or nearly so: its Kane energy 2|p|²/m is under 0.01 eV. The first transition at that point whose mean Kane energy is 1 eV or more lies 1.39 eV higher.", "The polarisations' onsets lie close together: their spread, from where one reaches 1 per μm to where all do, is 0.04 eV.", "Up to 8 eV, the mean ε₂, smoothed by 0.1 eV, has peaks of 4.0 at 1.9 eV, 5.0 at 4.6 eV and 9.8 at 7.4 eV.", "Light of 589 nm lies above the direct gap, so the index there is the real part of a complex one, which we haven't tested and which can change fast with the wavelength. The mean index doesn't rise from 656 nm to 486, where it is 3.02 and 2.65, so it has no Abbe number.", "Sunlight (AM1.5G) offers 41.3 mA/cm² above the band gap of 1.17 eV, of which a film 500 nm thick on a mirror, with no reflection at its front, absorbs 32.4 by direct transitions. With only the radiative loss of a perfect absorber with that gap, a film's efficiency would be 26.0%.", "The remaining notes are on the crystal's structure and ground state.", "The ground state's moments on plutonium are the spins alone, without the orbital moments that spin–orbit coupling brings. The real moments on plutonium, and their order, may be quite different, or they may vanish."]}, "run_times": {"this_property": ["HSE06 single point with band energies, 2 runs (16 atoms, 3×3×3 k-mesh, bands at 11 k-points, spin-polarised): 14 to 21 min each on 16 vCPUs (Intel Xeon).", "PBEsol+U single point, 2 runs (16 atoms, 8 k-points, spin-polarised): 27 to 48 s each on 4 vCPUs (Intel Xeon).", "PBEsol+U search for the lowest filling of the orbitals (16 atoms, 8 k-points, spin-polarised, light settings): 2.0 min on 4 vCPUs (Intel Xeon).", "r²SCAN single point with independent-particle optics, 2 runs (16 atoms, 120 k-points, spin-polarised): 46 s (1 k-point for the optics, 48 empty bands) and 13 min (91 empty bands, k·p interpolation between the k-points) on 16 vCPUs (Intel Xeon).", "Together these used 13 vCPU-hours."]}}